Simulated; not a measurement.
{"material": "HfO2 with Zr on 25% of the cation sites, with the dopants filling adjacent cation planes in turn, normal to the polar phase's b axis, stress-free", "series": ["HfO2 with 8 Zr on cation sites, in a cell of 32 formula units, stress-free: the dopants' arrangement changes", "HfO2 with n Zr on cation sites, in a cell of 32 formula units, with the dopants filling adjacent cation planes in turn, normal to the polar phase's b axis, stress-free: the number n changes"], "method": "Plane-wave PAW DFT in our DFT code, with static nuclei, in a neutral periodic cell of 32 formula units, Hf24Zr8O64. Structures were searched with the learned potential PET-MAD, which also proposed the steps, and relaxed on r²SCAN+rVV10's forces at the k-point (¼, ¼, ¼). Values in r²SCAN, PBEsol and LDA are each relaxed again in that functional, on its own lattice, and HSE06's are single points on the r²SCAN+rVV10 structures. Energies, gaps and charges are taken on four k-points that include Γ, after a search for lower electronic states, which also tries spin in the main method, and in the others if the gap is narrow. A gap is between the last filled and the first empty level there, a defect's included. The smooth cutoff is centred at 570 eV, or 510 eV in HSE06. The cell's edges are free and its angles held. The polar phase's long axis is a, its polar and spacer layers alternate along b, and its polar axis is c. Space groups are those of the pure oxides. The starting state was tested for a plateau by relaxing its atoms further, towards 0.001 eV/Å, and then its cell if they moved, and any fall of over 0.5 meV per formula unit was kept. The reversed states and any minimum on a route weren't tested so. Coordinations are Hoppe's effective ones, with their weighted bond lengths. The dopants' and vacancies' sites aren't searched again in the reversed state, so it can differ in energy. Uniform reversal is a climbing elastic band on which the rows of anions along c are held in step, as is the ions' net shift along a and b. The atoms are otherwise free. A barrier is its top over the starting state. That top wasn't tested for a second unstable direction, so a lower way may lie beside it. The polarisation is half the charge that a reversal moves along c, by Berry phases. Those phases, and the images' and the reversed state's energies, are at (¼, ¼, ¼). The steepest slope is the field along c at which the band's own path would run downhill throughout. Nothing is relaxed in a field, so it only estimates the intrinsic coercive field. Real films switch by nuclei and moving walls, at lower fields. The free path holds no atoms, and its barrier depends on the cell's size. It was searched with PET-MAD, on which its way between the saddles rests. The other methods have only the saddle that is highest in the main one.", "known_errors": ["The checks against measurements give mean differences, for r²SCAN+rVV10 unless another method is named. Our marks were set beforehand. A value's is in brackets, and changes between compositions or stresses have to be within 50% of their size, with 80% going the right way.", "The polarisation by the tetragonal route, against spontaneous ones inferred from Y-doped HfO2 films: 12% off on 3 values (mark 20%). This met our marks.", "That polarisation, against √3 times the remanent one of (111) HfO2 films with Ce, Y or Zr: 2.1 times as large on 5 values (mark 20%); the changes are 46% off; 2 of 2 go the right way. This missed our marks. A remanent value counts only the part of a film that is polar and switches.", "The steepest slope of a uniform reversal's energy against its polarisation, on the route where it's least, against the coercive fields along c of (111) HfO2 films with Ce, Y or Zr: 7.7 times as large on 5 values (mark 50%). This missed our marks. Films switch by nuclei and moving walls.", "Barriers have no measured values. Other dopants weren't checked, nor the effects of vacancies or strain.", "VASP's r²SCAN+rVV10 differs by 4% on 22 barriers (of 74 meV per formula unit on average).", "In undoped crystals, on 24 barriers (of 106 meV per formula unit on average), the differences from the RPA are 5% for r²SCAN+rVV10, 7% for r²SCAN, 5% for PBEsol, 9% for LDA and 12% for HSE06.", "The free path is searched twice, the second time harder, and the lower sound one is kept. ", "Our DFT code warns that the Berry phases' mesh is coarse, but 2×2×4 k-points changed 15 polarisations by 0.3% at most.", "Another quasi-random arrangement of the dopants changed 48 uniform barriers by 11% on average, and 37 meV per formula unit at most."], "starting_state": {"r²SCAN+rVV10": {"a_b_c_A": [5.24, 5.03, 5.053], "volume_per_cation_site_A3": 33.29, "by_element": {"Zr": {"coordination": 6.8, "bond_A": 2.145, "bader_charge_e": 2.69}, "Hf": {"coordination": 6.8, "bond_A": 2.132, "bader_charge_e": 2.73}, "O": {"coordination": 3.4, "bond_A": 2.134, "bader_charge_e": -1.36}}, "mean_anion_shifts_from_fluorite_A": {"tetragonal_along_a": 0.352, "polar_along_c": 0.287, "antipolar_along_c": 0.284}}, "gap_eV": {"r²SCAN+rVV10": 4.66, "HSE06": 5.82}}, "uniform_reversal": {"by the tetragonal structure": {"motion": "The threefold oxygens go back through their fluorite sites, and the same layers end polar.", "barrier_meV_per_formula_unit": {"r²SCAN+rVV10": 73.8, "r²SCAN": 72.8, "PBEsol": 69.4, "LDA": 67.7, "HSE06": 70.1}, "polarisation_uC_per_cm2": {"r²SCAN+rVV10": 53.8, "r²SCAN": 52.1, "PBEsol": 54.5, "LDA": 56.8}, "steepest_slope_as_a_field_there_and_back_MV_per_cm": {"r²SCAN+rVV10": [17.4, 17.4], "r²SCAN": [17.1, 16.7], "PBEsol": [16.4, 16.3], "LDA": [17.2, 17.1]}, "reversed_state's_energy_meV_per_formula_unit": {"r²SCAN+rVV10": -0.1, "r²SCAN": -0.1, "PBEsol": -0.1, "LDA": -0.1}, "r²SCAN+rVV10": {"tetragonal_minimum": "yes", "anions'_mean_travel_against_the_cations_A": 0.573, "effective_charge_of_an_anion_over_that_travel_e": -1.95, "images": {"charge_switched_uC_per_cm2": [0.0, 7.1, 14.0, 21.1, 28.8, 34.5, 54.1, 73.2, 79.0, 86.6, 93.7, 100.6, 107.7], "energy_meV_per_formula_unit": [0.0, 9.3, 31.4, 55.9, 71.3, 73.8, 67.6, 73.8, 71.3, 56.0, 31.5, 9.4, -0.1], "largest_force_left_eV_per_A": 0.04}}, "top": {"r²SCAN+rVV10": {"a_b_c_A": [5.204, 5.059, 5.064], "volume_per_cation_site_A3": 33.33, "by_element": {"Zr": {"coordination": 6.5, "bond_A": 2.145, "bader_charge_e": 2.7}, "Hf": {"coordination": 6.3, "bond_A": 2.125, "bader_charge_e": 2.74}, "O": {"coordination": 3.2, "bond_A": 2.13, "bader_charge_e": -1.36}}, "mean_anion_shifts_from_fluorite_A": {"tetragonal_along_a": 0.289, "polar_along_c": 0.094, "antipolar_along_c": 0.058}}, "gap_eV": {"r²SCAN+rVV10": 5.04, "HSE06": 6.2}}}, "with the layers changing roles": {"motion": "The spacer layers turn polar as the polar ones turn into spacers. Halfway is the Pbcn structure, or the tetragonal one where the antipolar shift vanishes.", "barrier_meV_per_formula_unit": {"r²SCAN+rVV10": 95.4, "r²SCAN": 67.8, "PBEsol": 93.8, "LDA": 139.5, "HSE06": 53.4}, "HSE06_along_the_band": {"about": "The r²SCAN+rVV10 top is image 4, where the start is 0. HSE06 was run on each inner image whose r²SCAN+rVV10 energy over the start is positive and exceeds 80% of HSE06's at that top, and its highest counts as its top. Its own path wasn't relaxed.", "energy_by_image_meV_per_formula_unit": {"2": 36.3, "3": 53.3, "4": 49.6, "5": 25.1, "6": 7.1, "7": 24.9, "8": 49.6, "9": 53.4, "10": 36.6}}, "another_way": "In r²SCAN+rVV10 this band keeps an antipolar shift halfway, as the Pbcn structure does. A second band to the same state, begun by the tetragonal structure, has a barrier of 73.8 meV per formula unit. So this route's other values aren't for the lowest way to that state.", "polarisation_uC_per_cm2": {"r²SCAN+rVV10": 53.8, "r²SCAN": 52.1, "PBEsol": 54.5, "LDA": 56.8}, "steepest_slope_as_a_field_there_and_back_MV_per_cm": {"r²SCAN+rVV10": [17.5, 17.5], "r²SCAN": [15.5, 15.5], "PBEsol": [17.0, 16.9], "LDA": [22.6, 22.7]}, "reversed_state's_energy_meV_per_formula_unit": {"r²SCAN+rVV10": 0.0, "r²SCAN": 0.0, "PBEsol": 0.0, "LDA": 0.0}, "antipolar_shift_near_halfway_A": {"r²SCAN+rVV10": 0.39, "r²SCAN": 0.4, "PBEsol": 0.39, "LDA": 0.38}, "r²SCAN+rVV10": {"anions'_mean_travel_against_the_cations_A": 0.573, "effective_charge_of_an_anion_over_that_travel_e": -1.95, "images": {"charge_switched_uC_per_cm2": [0.0, 10.7, 22.3, 32.4, 40.3, 48.7, 53.8, 59.0, 67.4, 75.2, 85.3, 97.0, 107.7], "energy_meV_per_formula_unit": [0.0, 16.9, 57.2, 87.3, 95.6, 85.8, 77.7, 85.6, 95.6, 87.6, 57.6, 17.2, 0.0], "largest_force_left_eV_per_A": 0.04}}, "top": {"r²SCAN+rVV10": {"a_b_c_A": [5.523, 5.006, 5.13], "volume_per_cation_site_A3": 35.46, "by_element": {"Zr": {"coordination": 5.8, "bond_A": 2.1, "bader_charge_e": 2.7}, "Hf": {"coordination": 5.8, "bond_A": 2.084, "bader_charge_e": 2.74}, "O": {"coordination": 2.9, "bond_A": 2.088, "bader_charge_e": -1.36}}, "mean_anion_shifts_from_fluorite_A": {"tetragonal_along_a": 0.485, "polar_along_c": 0.083, "antipolar_along_c": 0.311}}, "gap_eV": {"r²SCAN+rVV10": 5.33, "HSE06": 6.5}}}, "across the cation planes": {"motion": "The threefold oxygens go on through a plane of cations, by the Pbcm structure. That moves charge the opposite way to the other two routes.", "barrier_meV_per_formula_unit": {"r²SCAN+rVV10": 158.2, "r²SCAN": 172.1, "PBEsol": 161.7, "LDA": 157.5, "HSE06": 191.0}, "polarisation_uC_per_cm2": {"r²SCAN+rVV10": 67.7, "r²SCAN": 68.8, "PBEsol": 67.3, "LDA": 67.0}, "steepest_slope_as_a_field_there_and_back_MV_per_cm": {"r²SCAN+rVV10": [16.5, 16.5], "r²SCAN": [17.4, 17.5], "PBEsol": [17.0, 17.0], "LDA": [17.2, 17.1]}, "reversed_state's_energy_meV_per_formula_unit": {"r²SCAN+rVV10": -0.1, "r²SCAN": -0.1, "PBEsol": -0.1, "LDA": -0.1}, "r²SCAN+rVV10": {"anions'_mean_travel_against_the_cations_A": 0.69, "effective_charge_of_an_anion_over_that_travel_e": -2.04, "images": {"charge_switched_uC_per_cm2": [0.0, 8.0, 18.6, 33.0, 49.9, 67.7, 85.6, 102.5, 116.9, 127.4, 135.5], "energy_meV_per_formula_unit": [0.0, 9.3, 39.7, 88.8, 137.7, 158.0, 137.6, 88.6, 39.4, 9.2, -0.1], "largest_force_left_eV_per_A": 0.04}}, "top": {"r²SCAN+rVV10": {"a_b_c_A": [5.272, 4.986, 4.938], "volume_per_cation_site_A3": 32.45, "by_element": {"Zr": {"coordination": 6.1, "bond_A": 2.126, "bader_charge_e": 2.68}, "Hf": {"coordination": 6.1, "bond_A": 2.112, "bader_charge_e": 2.72}, "O": {"coordination": 3.0, "bond_A": 2.102, "bader_charge_e": -1.35}}, "mean_anion_shifts_from_fluorite_A": {"tetragonal_along_a": 0.37, "polar_along_c": 0.617, "antipolar_along_c": 0.617}}, "gap_eV": {"r²SCAN+rVV10": 4.73, "HSE06": 5.74}}}}, "easiest_uniform_route": {"r²SCAN+rVV10": "by the tetragonal structure or with the layers changing roles (within 2 meV)", "r²SCAN": "with the layers changing roles", "note": "r²SCAN+rVV10 counts the second band with the layers changing roles. The other methods have only the first bands."}, "lowest_free_path_found": {"search": "PET-MAD relaxed 14 paths, towards 3 reversed states. The one that was kept, by its r²SCAN+rVV10 top, began as the route across the cation planes, taken by single rows of oxygen. It has 4 high summits in PET-MAD, of which r²SCAN+rVV10 refined 1. No path began from the second, lower band with the layers changing roles, which might have led to a lower one.", "barrier_meV_per_formula_unit": {"r²SCAN+rVV10": 62.0, "r²SCAN": 66.2, "PBEsol": 60.8, "LDA": 60.7}, "PET-MAD": {"deepest_well_on_the_way_under_both_polar_states_meV_per_formula_unit": 14}, "r²SCAN+rVV10": {"barrier_eV_per_cell": 1.98, "barrier_over_the_lowest_uniform_one": 0.84, "rows_of_oxygen_at_the_top": {"under a fifth of the way": 0, "on their way": 3, "over four fifths of the way": 5}}, "top": {"r²SCAN+rVV10": {"a_b_c_A": [5.236, 5.001, 5.048], "volume_per_cation_site_A3": 33.04, "by_element": {"Zr": {"coordination": 6.8, "bond_A": 2.146, "bader_charge_e": 2.69}, "Hf": {"coordination": 6.6, "bond_A": 2.129, "bader_charge_e": 2.73}, "O": {"coordination": 3.4, "bond_A": 2.13, "bader_charge_e": -1.36}}, "mean_anion_shifts_from_fluorite_A": {"tetragonal_along_a": 0.319, "polar_along_c": 0.809, "antipolar_along_c": 0.808}}, "gap_eV": {"r²SCAN+rVV10": 4.66, "HSE06": 5.79}}}, "changes": {"from": "HfO2 with Zr on 25% of the cation sites, stress-free", "the barrier to uniform reversal by the tetragonal structure, in meV per formula unit": {"r²SCAN+rVV10": 0.3, "r²SCAN": 0.3, "PBEsol": 0.3, "LDA": 0.3, "HSE06": 0.3, "methods_agree_on_the_sign": "too close to tell"}, "the barrier to uniform reversal with the layers changing roles, in meV per formula unit": {"r²SCAN+rVV10": 0.2, "r²SCAN": 0.3, "PBEsol": 0.3, "LDA": 0.2, "HSE06": 0.2, "methods_agree_on_the_sign": "too close to tell"}, "the barrier to uniform reversal across the cation planes, in meV per formula unit": {"r²SCAN+rVV10": 0.4, "r²SCAN": 0.4, "PBEsol": 0.3, "LDA": 0.3, "HSE06": 0.2, "methods_agree_on_the_sign": "too close to tell"}, "the barrier on the lowest free path found, in meV per formula unit": {"r²SCAN+rVV10": 2.7, "r²SCAN": 2.3, "PBEsol": 2.2, "LDA": 2.4, "HSE06": 1.9, "methods_agree_on_the_sign": "too close to tell"}, "the polarisation that reverses by the tetragonal structure, in μC/cm²": {"r²SCAN+rVV10": 0.0, "r²SCAN": 0.0, "PBEsol": 0.1, "LDA": 0.0, "methods_agree_on_the_sign": "too close to tell"}, "the polarisation that reverses across the cation planes, in μC/cm²": {"r²SCAN+rVV10": -0.1, "r²SCAN": -0.1, "PBEsol": 0.0, "LDA": 0.0, "methods_agree_on_the_sign": "too close to tell"}}, "r²SCAN+rVV10_structure_at_the_top_by_the_tetragonal_structure": {"cell_A": [[10.408, 0.0, 0.0], [0.0, 10.118, 0.0], [0.0, 0.0, 10.127]], "fractional_positions": {"Zr": "0.0039 0.0019 0.0133; 0.0039 0.0019 0.5133; 0.2461 0.0019 0.2633; 0.2461 0.0019 0.7633; 0.5039 0.0019 0.0133; 0.5039 0.0019 0.5133; 0.7461 0.0019 0.2633; 0.7461 0.0019 0.7633", "Hf": "0.9957 0.2492 0.2627; 0.9957 0.2492 0.7627; 0.0045 0.5021 0.0123; 0.0045 0.5021 0.5123; 0.9954 0.7480 0.2624; 0.9954 0.7480 0.7624; 0.2543 0.2492 0.0128; 0.2543 0.2492 0.5128; 0.2455 0.5021 0.2624; 0.2455 0.5021 0.7624; 0.2546 0.7480 0.0124; 0.2546 0.7480 0.5124; 0.4957 0.2492 0.2628; 0.4957 0.2492 0.7628; 0.5045 0.5021 0.0124; 0.5045 0.5021 0.5124; 0.4954 0.7480 0.2624; 0.4954 0.7480 0.7624; 0.7543 0.2492 0.0128; 0.7543 0.2492 0.5128; 0.7455 0.5021 0.2624; 0.7455 0.5021 0.7624; 0.7546 0.7480 0.0124; 0.7546 0.7480 0.5124", "O": "0.1484 0.1323 0.1404; 0.1015 0.1323 0.3904; 0.1484 0.1323 0.6404; 0.1015 0.1323 0.8904; 0.0926 0.3857 0.1533; 0.1574 0.3858 0.4033; 0.0926 0.3857 0.6533; 0.1574 0.3858 0.9033; 0.1488 0.6314 0.1405; 0.1012 0.6315 0.3905; 0.1488 0.6314 0.6405; 0.1012 0.6315 0.8905; 0.0931 0.8843 0.1542; 0.1570 0.8844 0.4043; 0.0931 0.8843 0.6542; 0.1570 0.8844 0.9043; 0.3984 0.1201 0.1426; 0.3516 0.1200 0.3926; 0.3984 0.1201 0.6426; 0.3516 0.1200 0.8926; 0.3426 0.3662 0.1520; 0.4074 0.3661 0.4020; 0.3426 0.3662 0.6520; 0.4074 0.3661 0.9020; 0.3987 0.6184 0.1418; 0.3512 0.6184 0.3918; 0.3987 0.6184 0.6418; 0.3512 0.6184 0.8918; 0.3437 0.8652 0.1512; 0.4063 0.8652 0.4012; 0.3437 0.8652 0.6512; 0.4063 0.8652 0.9012; 0.6484 0.1323 0.1404; 0.6015 0.1323 0.3904; 0.6484 0.1323 0.6404; 0.6015 0.1323 0.8904; 0.5926 0.3857 0.1533; 0.6574 0.3858 0.4034; 0.5926 0.3857 0.6533; 0.6574 0.3858 0.9034; 0.6488 0.6314 0.1406; 0.6012 0.6315 0.3906; 0.6488 0.6314 0.6406; 0.6012 0.6315 0.8906; 0.5931 0.8843 0.1542; 0.6570 0.8844 0.4043; 0.5931 0.8843 0.6542; 0.6570 0.8844 0.9043; 0.8984 0.1201 0.1425; 0.8516 0.1200 0.3926; 0.8984 0.1201 0.6425; 0.8516 0.1200 0.8926; 0.8426 0.3661 0.1521; 0.9074 0.3661 0.4020; 0.8426 0.3661 0.6521; 0.9074 0.3661 0.9020; 0.8987 0.6184 0.1418; 0.8512 0.6183 0.3918; 0.8987 0.6184 0.6418; 0.8512 0.6183 0.8918; 0.8437 0.8652 0.1512; 0.9063 0.8652 0.4012; 0.8437 0.8652 0.6512; 0.9063 0.8652 0.9012"}}, "run_times": ["tighter r²SCAN+rVV10 relaxations of the phases in our DFT code, 5 runs (96 atoms): 68 to 160 s each on 8 vCPUs (AMD EPYC, Intel Xeon).", "one route's r²SCAN+rVV10 relaxations and elastic bands in our DFT code, with starts and steps from PET-MAD, 4 runs (96 atoms): 594 to 1,202 s each on 8 vCPUs (AMD EPYC, Intel Xeon).", "a search for paths with PET-MAD, and its r²SCAN+rVV10 saddles in our DFT code, 2 runs (96 atoms): 1,153 to 1,525 s each on 16 vCPUs (AMD EPYC, Intel Xeon).", "r²SCAN+rVV10 single points in our DFT code, with a search for lower electronic states and Bader charges (96 atoms): 4,768 s on 8 vCPUs (Intel Xeon).", "the phases, bands and saddle relaxed again in r²SCAN, in our DFT code, with steps from PET-MAD (96 atoms): 1,954 s on 8 vCPUs (AMD EPYC).", "tighter r²SCAN relaxations of the phases in our DFT code (96 atoms): 868 s on 8 vCPUs (Intel Xeon).", "r²SCAN single points in our DFT code, with a search for lower electronic states (96 atoms): 1,548 s on 8 vCPUs (Intel Xeon).", "the phases, bands and saddle relaxed again in PBEsol, in our DFT code, with steps from PET-MAD (96 atoms): 1,845 s on 8 vCPUs (Intel Xeon).", "tighter PBEsol relaxations of the phases in our DFT code (96 atoms): 200 s on 8 vCPUs (AMD EPYC).", "PBEsol single points in our DFT code, with a search for lower electronic states (96 atoms): 295 s on 8 vCPUs (Intel Xeon).", "the phases, bands and saddle relaxed again in LDA, in our DFT code, with steps from PET-MAD (96 atoms): 1,485 s on 8 vCPUs (AMD EPYC).", "tighter LDA relaxations of the phases in our DFT code (96 atoms): 225 s on 8 vCPUs (Intel Xeon).", "LDA single points in our DFT code, with a search for lower electronic states (96 atoms): 167 s on 8 vCPUs (AMD EPYC).", "HSE06 single points in our DFT code, with a search for lower electronic states (96 atoms): 2,985 s on 16 vCPUs (Intel Xeon).", "r²SCAN+rVV10 single points in our DFT code, with a search for lower electronic states and Berry phases (96 atoms): 2,489 s on 8 vCPUs (AMD EPYC).", "r²SCAN single points in our DFT code, with a search for lower electronic states and Berry phases (96 atoms): 5,467 s on 8 vCPUs (Intel Xeon).", "PBEsol single points in our DFT code, with a search for lower electronic states and Berry phases (96 atoms): 725 s on 8 vCPUs (Intel Xeon).", "LDA single points in our DFT code, with a search for lower electronic states and Berry phases (96 atoms): 825 s on 8 vCPUs (Intel Xeon).", "r²SCAN+rVV10 single points in our DFT code, with a search for lower electronic states (96 atoms): 532 s on 8 vCPUs (Intel Xeon).", "HSE06 single points in our DFT code, with a search for lower electronic states (96 atoms): 87 s on one H100."]}